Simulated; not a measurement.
{"formula": "Sr2Mg5Ag4", "space_group": "Immm", "property": "orbital make-up of the electronic states", "method": {"name": "r²SCAN, with Löwdin's projections of the states", "program": "our DFT code", "known_error": "In our tests on 61 crystals, our DFT code and VASP agreed within 0.05 eV on a centre and 1 point on a share nine times in ten, but another choice of orbitals often changes a share by 10 to 60% of itself, and typically moves a centre by 0.1 eV, or by 0.3 for an early metal's d and 0.7 for a metal's p."}, "notes": ["Our DFT code projects the states on free atoms' orbitals, made orthogonal by Löwdin's method, and our own script averages over energy, so counts and shares are approximate.", "A shell's centre is the mean energy of the middle 80% of its filled states, over all its element's atoms, and its marks are the means around their 10% and 90% points. Its count includes its share of the bonds, so a formally empty shell has one too.", "Energies are from the Fermi level, and states are counted down to −12 eV. A shell may have gaps between its marks, so its centre is a mean and needn't be a level. Weight in a distant band can pull a mark far out, and the centre too.", "Densities of states are of both spins, and are converged to about 5%, except beside narrow peaks and in dips. Those at the Fermi level are averaged over about 0.1 eV, so beside a steep edge they take in its tail.", "The empty d shell of Sr is projected on for the shares, and not for the counts.", "The d shell of Sr is wide enough to take in part of the neighbours' states, so its weight at the Fermi level can be too high."], "caution": "Some of these results are doubtful; see the notes after them.", "structure": {"cell": {"a": 6.021, "b": 9.182, "c": 9.644}, "sites": [["Sr", "4i", 0, 0, 0.213], ["Mg", "2b", 0, 0.5, 0.5], ["Mg", "8n", 0.2486, 0.3075, 0], ["Ag", "8l", 0, 0.3385, 0.257]], "relaxed_in": "r²SCAN", "starting_structure": "a calculated one from the Alexandria database"}, "values": {"filled_shells": {"Ag 4d": {"electrons_per_atom": 9.9, "centre_eV": -5.07, "lower_mark_eV": -5.5, "upper_mark_eV": -4.5}}, "states_at_the_fermi_level_per_eV_per_atom": 0.48, "mean_states_per_eV_per_atom_in_ranges_from_the_fermi_level": {"−1.5 to 0 eV": 0.4, "−0.3 to 0 eV": 0.45, "0 to 0.3 eV": 0.48, "0 to 1.5 eV": 0.44}, "shares_at_the_fermi_level_percent": {"Sr 4d": 34, "Ag 4d": 2, "the rest": 64}, "states_at_the_fermi_level_per_eV_per_atom_of_its_element": {"Sr 4d": 0.9, "Ag 4d": 0.027}}, "ground_state": {"method": "r²SCAN", "program": "our DFT code", "energy_above_hull_meV_per_atom": 74, "magnetic_order": "none"}, "notes_on_the_results": {"notes": ["Within 1.5 eV of the Fermi level the density of states, per eV and atom and averaged over about 0.1 eV, is highest (0.57) at +0.70 eV. Within 1.5 eV of the Fermi level it is lowest (0.32) at +1.40 eV.", "The rest of the states lies in shells that aren't named, such as most elements' outer s, or in no orbital, as between the atoms. At the Fermi level it is so large that the named shells are a poor description. Most metals' empty p shells aren't projected on, so their neighbours' counts and shares take in part of that weight."]}, "run_times": {"this_property": ["Our DFT code, r²SCAN single point with density of states, 2 runs (11 atoms, 7×7×7 k-mesh, 13×13×13 k-mesh for the density of states): 38 to 47 s each on 16 vCPUs (AMD EPYC).", "Of these, the runs added for the analysis of the shells (methods run: r²SCAN) used 13 vCPU-minutes.", "Of these, the runs added for the analysis of the Fermi level (methods run: r²SCAN) used 10 vCPU-minutes.", "A calculation may also rest on runs that weren't added for it."]}}